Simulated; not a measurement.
{"material": "amorphous W₆₈Si₃₂", "nominal_atomic_percent": {"Si": 32.0, "W": 68.0}, "how_its_cells_were_made": "The learned potential PET-MAD-S 1.6 cooled 6 melts of about 100 atoms (starting temperature 2900 to 3300 K) at 31 to 36 K/ps, with its pressure corrected to DFT's, to 45% of their starting temperature, and then to 300 K in a few ps. VASP, in r²SCAN at one k-point, without spin, then relaxed each glass's atoms and volume at 0 K. So fast a quench leaves more disorder than a real glass has, and the composition may really crystallise or unmix.", "cell": "Number 2 of 6. One cell's values scatter about the glass's.", "atoms_in_the_cell": {"Si": 32, "W": 68}, "structure": {"method": "A learned potential's quench, relaxed in r²SCAN by VASP.", "cubic_cell_side_angstrom": 11.451, "positions_angstrom": {"Si": [[10.3, 3.22, 0.33], [4.32, 0.21, 0.38], [9.94, 0.82, 6.95], [3.65, 1.41, 8.67], [8.11, 2.42, 7.69], [8.61, 1.43, 3.51], [2.42, 3.51, 1.37], [2.39, 5.26, 6.41], [8.07, 11.43, 10.2], [0.27, 8.44, 4.54], [6.41, 4.96, 8.67], [5.03, 0.32, 7.05], [1.49, 0.56, 3.93], [9.38, 10.07, 0.83], [0.39, 11.23, 8.45], [1.11, 4.33, 8.26], [1.19, 2.1, 6.33], [8.81, 3.03, 5.41], [9.69, 9.0, 3.39], [7.64, 9.23, 6.63], [1.69, 1.45, 0.02], [9.41, 7.61, 8.52], [0.84, 6.47, 0.01], [6.31, 6.25, 5.05], [8.88, 5.19, 8.01], [4.74, 2.64, 4.18], [8.21, 5.79, 2.86], [6.13, 7.28, 0.18], [4.12, 9.45, 5.98], [3.31, 5.54, 2.52], [6.12, 8.62, 2.41], [5.79, 9.0, 8.09]], "W": [[3.79, 4.34, 8.63], [9.95, 5.73, 0.72], [3.29, 1.41, 2.3], [10.41, 3.33, 7.35], [10.37, 6.62, 3.64], [5.81, 6.1, 2.34], [0.15, 10.5, 5.92], [3.37, 5.73, 0.0], [8.35, 3.47, 10.01], [1.78, 8.59, 10.81], [4.39, 6.8, 6.94], [2.56, 11.0, 9.98], [5.88, 2.48, 8.72], [1.04, 4.04, 10.84], [2.27, 9.62, 4.02], [11.42, 4.32, 4.94], [5.76, 4.65, 11.01], [7.5, 8.91, 9.89], [6.16, 10.36, 4.82], [4.37, 9.13, 11.25], [1.76, 6.47, 4.19], [1.3, 2.01, 8.95], [7.76, 3.87, 1.16], [4.44, 7.85, 4.12], [7.85, 10.56, 2.81], [11.37, 10.97, 11.09], [3.39, 9.01, 8.48], [7.42, 11.43, 7.7], [9.62, 10.16, 8.45], [0.2, 8.35, 1.89], [1.99, 8.05, 6.41], [0.32, 1.95, 1.99], [3.92, 0.42, 4.77], [0.67, 5.03, 2.2], [5.42, 11.24, 9.56], [10.05, 1.39, 9.43], [10.82, 5.71, 9.48], [4.9, 3.63, 1.86], [6.37, 1.81, 11.4], [10.86, 1.65, 4.74], [8.35, 7.87, 1.37], [6.6, 10.42, 0.53], [8.95, 10.85, 5.18], [10.9, 11.01, 2.79], [4.44, 10.34, 2.55], [9.79, 3.72, 2.97], [8.08, 6.26, 10.27], [7.7, 8.06, 4.37], [6.2, 1.2, 2.58], [6.08, 4.17, 6.39], [3.86, 2.61, 10.84], [3.7, 2.59, 6.54], [8.85, 5.5, 5.45], [6.97, 3.79, 3.79], [2.16, 6.51, 8.98], [8.95, 1.16, 0.84], [10.38, 8.29, 10.8], [1.99, 10.61, 1.34], [6.61, 1.66, 5.64], [11.43, 6.24, 6.85], [5.07, 6.94, 9.46], [4.26, 4.99, 4.7], [7.2, 6.91, 7.36], [9.87, 8.26, 6.14], [2.9, 7.9, 1.76], [2.45, 11.18, 7.01], [2.15, 3.21, 4.08], [0.39, 8.62, 8.43]]}}, "density": {"method": "The volume that VASP's r²SCAN gave after the learned potential's quench.", "known_error": "Against 31 measured amorphous metals it was 3% high on average, and its root-mean-square error in a change was 9%.", "g_per_cm3": 14.8}, "resistivity": {"method": "Calculated by the Kubo–Greenwood formula, in r²SCAN without spin, by our plane-wave PAW DFT code, at 500 eV on a shifted 3×3×3 mesh. The formula's delta function is broadened to a half-width of 0.1 eV at 1/e of its height. The conductivity is averaged over the axes. The structure is VASP's relaxed one, with no thermal motion, so the temperature enters only by the Fermi function. Spin–orbit coupling, localisation beyond the cell, and a real sample's impurities, voids and surfaces are left out.", "known_error": "It narrowly missed our bar on 93 measured amorphous metals with under 40% of Mn, Fe and Co. It was about 10% low on average, and the root-mean-square error of the logarithm was 26% (32% among films), against 53% for one constant. By a split made afterwards, the 71 that are based on transition metals give 21% against 28%, with 83% of clearly different pairs in the right order, where our bar is 85%. All ten that measure over 300 µΩ cm came out at 0.4 to 0.7 of that. Only one of the 93 held nitrogen, and none was a boride or phosphide of an early transition metal.", "cautions": ["Some of these results are doubtful; see the notes after them."], "at_300_k_microohm_cm": 185.0, "at_other_broadenings_microohm_cm": {"0.05 eV": 226.0, "0.2 eV": 169.0, "0.4 eV": 167.0}, "notes_on_the_results": {"cautions": ["Halving or doubling the broadening changes it by over a fifth, so it isn't converged.", "Among the checked alloys that were calculated at 100 to 200 µΩ cm, one constant did as well as this method (22%), so a small difference from another such alloy may not be real."]}}, "density_of_states": {"method": "Our sums over the same levels, in r²SCAN without spin, by our plane-wave PAW DFT code, each broadened by exp(−x²/s²) with s = 0.15 eV, and counting both spins.", "known_error": "It wasn't checked against measurements. A measured Sommerfeld coefficient is larger than the bare one, by the electrons' coupling to vibrations and spins.", "at_the_fermi_level_per_ev_and_atom": 0.51}, "run_times": ["r²SCAN ground state and Kubo–Greenwood sums in our DFT code (100 atoms): 166 s on 16 vCPUs (AMD EPYC)."]}